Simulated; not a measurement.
{"formula": "Hg3TeSe2", "space_group": "Cc", "property": "Seebeck coefficient against doping and temperature", "of": {"carriers": "holes"}, "method": {"name": "Boltzmann equation at a constant relaxation time, on r²SCAN's bands with spin–orbit coupling and without rVV10", "program": "The DFT code and BoltzTraP2 26.3.1", "known_error": "In our tests on six undoped semimetals at 300 K, it had the wrong sign in four, and missed the measured coefficients by 9 to 177 μV/K. In later tests with the DFT code on ScAs and WSi₂, whose bands overlap by over 1 eV, it had the right signs, and missed their small coefficients by up to 7 μV/K. In our tests on 18 doped crystals with gaps under 1 eV in r²SCAN, it missed 76 measured coefficients by 24 μV/K in the median, and nine in ten by under 100."}, "notes": ["BoltzTraP2 interpolated the bands from 360 k-points that symmetry leaves distinct, and misses further points near the edges by about 1 meV.", "The undoped values hang on the gap, and the coefficient above all on the assumption that electrons and holes have the same relaxation time.", "Each mass is that of one parabolic band with as many holes and the same conductivity or Seebeck coefficient. Those are of the holes alone, and count the undoped crystal's own among them.", "The values without an axis are for grains of all orientations side by side. In so low a symmetry the axes are the conductivity's principal ones, which are found anew at each doping and temperature.", "While one sign of carrier conducts, the coefficient depends on how the relaxation time changes with energy, and not on its length. The second set of values has scattering in proportion to the density of states, which in doped crystals missed measurements by more, nearly always falling short, and sometimes had the wrong sign.", "Doping only moves the Fermi level in the static crystal's bands, which is crude at 10²¹ per cm³. Phonon drag and polarons are left out, and whether the crystal can be so doped or so heated isn't calculated."], "caution": "Some of these results are doubtful; see the notes after them.", "structure": {"cell": {"a": 7.675, "b": 13.309, "c": 7.677, "beta": 109.43}, "sites": [["Hg", "4a", 0, 0.0819, 0], ["Hg", "4a", 0.0135, 0.2422, 0.5057], ["Hg", "4a", 0.0156, 0.4063, 0.0232], ["Te", "4a", 0.3869, 0.0848, 0.1356], ["Se", "4a", 0.3833, 0.2556, 0.6355], ["Se", "4a", 0.3836, 0.4178, 0.1322]], "relaxed_in": "r²SCAN+rVV10", "starting_structure": "a calculated one from the Alexandria database"}, "values": {"net_doping_per_cm3": [1e+18, 1e+19, 1e+20, 1e+21], "seebeck_coefficient_microvolt_per_K": {"300 K": [-39, 100, 106, 37], "600 K": [-45, 8, 158, 70], "900 K": [-42, -16, 152, 97]}, "seebeck_coefficient_with_scattering_by_density_of_states_microvolt_per_K": {"300 K": [-114, -131, 44, -2], "600 K": [-95, -109, -59, 13], "900 K": [-84, -92, -107, 19]}, "seebeck_coefficient_by_axis_microvolt_per_K": {"best conducting": {"300 K": [-26, 106, 102, 38], "600 K": [-34, 19, 157, 69], "900 K": [-32, -5, 156, 95]}, "second": {"300 K": [-45, 94, 107, 39], "600 K": [-48, 3, 159, 75], "900 K": [-44, -18, 153, 104]}, "third": {"300 K": [-48, 99, 109, 35], "600 K": [-53, -1, 159, 65], "900 K": [-51, -26, 147, 92]}}, "conductivity_over_relaxation_time_1e18_per_ohm_m_s": {"300 K": [0.74, 0.77, 4.3, 35], "600 K": [2.1, 1.9, 4.3, 34], "900 K": [3.7, 3.6, 4.9, 32]}, "conductivity_over_relaxation_time_by_axis_1e18_per_ohm_m_s": {"best conducting": {"300 K": [0.82, 0.9, 4.8, 39], "600 K": [2.2, 2.1, 4.8, 38], "900 K": [3.9, 3.7, 5.3, 36]}, "second": {"300 K": [0.74, 0.74, 4.1, 35], "600 K": [2.1, 1.9, 4.2, 34], "900 K": [3.8, 3.6, 4.8, 33]}, "third": {"300 K": [0.66, 0.66, 3.8, 31], "600 K": [1.9, 1.8, 3.9, 30], "900 K": [3.6, 3.4, 4.4, 28]}}, "undoped_seebeck_coefficient_microvolt_per_K": {"300 K": -54, "600 K": -50, "900 K": -44}, "undoped_seebeck_coefficient_with_scattering_by_density_of_states_microvolt_per_K": {"300 K": -109, "600 K": -94, "900 K": -83}, "undoped_seebeck_coefficient_by_axis_microvolt_per_K": {"best conducting": {"300 K": -42, "600 K": -40, "900 K": -35}, "second": {"300 K": -59, "600 K": -53, "900 K": -46}, "third": {"300 K": -64, "600 K": -58, "900 K": -53}}, "undoped_conductivity_over_relaxation_time_1e18_per_ohm_m_s": {"300 K": 0.78, "600 K": 2.1, "900 K": 3.8}, "undoped_conductivity_over_relaxation_time_by_axis_1e18_per_ohm_m_s": {"best conducting": {"300 K": 0.86, "600 K": 2.2, "900 K": 3.9}, "second": {"300 K": 0.78, "600 K": 2.1, "900 K": 3.8}, "third": {"300 K": 0.69, "600 K": 2.0, "900 K": 3.6}}, "undoped_carriers_of_each_sign_per_cm3": {"300 K": 3.2e+18, "600 K": 9.9e+18, "900 K": 2e+19}, "fermi_level_below_the_valence_band_top_eV": {"300 K": [-0.03, 0.0, 0.09, 0.36], "600 K": [-0.08, -0.05, 0.07, 0.35], "900 K": [-0.12, -0.1, 0.02, 0.33]}, "conductivity_mass_in_electron_masses": {"300 K": [0.6, 0.61, 0.66, 0.8], "600 K": [0.67, 0.67, 0.69, 0.83], "900 K": [0.72, 0.72, 0.73, 0.87]}, "seebeck_mass_in_electron_masses": {"300 K": [0.76, 0.78, 0.84, 1.3], "600 K": [0.85, 0.86, 0.89, 1.2], "900 K": [0.94, 0.94, 0.97, 1.2]}, "highest_power_factor_over_relaxation_time_1e10_W_per_m_K2_s": {"300 K": 4.9, "600 K": 17, "900 K": 31}, "doping_at_that_power_factor_per_cm3": {"300 K": 1e+21, "600 K": 9e+20, "900 K": 8e+20}, "seebeck_coefficient_at_that_power_factor_microvolt_per_K": {"300 K": 37, "600 K": 72, "900 K": 108}, "with_a_coefficient_of_at_least_100_microvolt_per_K": {"highest_power_factor_over_relaxation_time_1e10_W_per_m_K2_s": {"300 K": 4.8, "600 K": 16}, "doping_at_that_power_factor_per_cm3": {"300 K": 1e+20, "600 K": 4e+20}, "seebeck_coefficient_at_that_power_factor_microvolt_per_K": {"300 K": 106, "600 K": 100}}, "gap_of_these_bands_eV": 0.0}, "ground_state": {"method": "r²SCAN+rVV10", "program": "dft", "energy_above_hull_meV_per_atom": 21, "magnetic_order": "none"}, "notes_on_the_results": {"notes": ["The undoped crystal's own electrons and holes change the coefficient by 10 μV/K or more up to 10¹⁹ per cm³ at 300 K, up to 10²⁰ at 600 K and up to 10²⁰ at 900 K, and the second set's often at heavier doping and lower temperature too. Those values, of which some even have their sign reversed, hang on the gap, and on giving electrons and holes the same relaxation time. r²SCAN can close a real gap. HSE06 gives these bands a gap of 0.01 eV.", "The bands have next to no gap or overlap, against a gap or overlap of under 0.05 eV without spin–orbit coupling. A narrow gap or an overlap can change much with the method, and these results with it.", "Within 0.3 eV of their top, the valence bands have maxima at a point near k = (0, 0.1, 0) (one valley). Here k is in the reciprocal axes of the conventional cell. Valleys with a barrier of under 15 meV between them count as one.", "If the real crystal has a gap, even HSE06 may leave it too narrow or closed, since the structure was relaxed without one, which can move the bonds that set it.", "The highest power factor is sought among the dopings of 10¹⁷ to 10²¹ per cm³ that give the coefficient the carriers' own sign, and leave the Fermi level within 0.5 eV of the gap. At 300 K it is still rising at one of those limits. At 300 and 600 K its coefficient is under 100 μV/K in size, so the carriers' own conduction of heat would leave a poor thermoelectric.", "The remaining notes are on the crystal's structure and ground state.", "The ground state's bands, in r²SCAN+rVV10, touch or overlap only slightly, and that functional can close a real gap."]}, "run_times": {"this_property": ["r²SCAN single point (12 atoms, 3×3×3 k-mesh): 11 s on 4 vCPUs (Intel Xeon 6975P-C).", "r²SCAN single point (12 atoms, 294 k-points): 34 s on 16 vCPUs (AMD EPYC).", "r²SCAN single point with band energies, 3 runs (12 atoms, 5×5×5 k-mesh): from 15 s (bands at 6 k-points) to 49 s (bands at 186 k-points) on 16 vCPUs (AMD EPYC), summing to 79 s.", "r²SCAN+SOC single point with band energies, 4 runs (12 atoms, 160 k-points): from 93 s (bands at 26 k-points) to 3.0 min (bands at 188 k-points) on 16 vCPUs (AMD EPYC), summing to 8.4 min.", "BoltzTraP2, band interpolation and Boltzmann transport (12 atoms, 12 bands, 360 irreducible k-points): 18 s on 4 vCPUs (AMD EPYC).", "BoltzTraP2, band interpolation and search for valleys (12 atoms, 12 bands, 360 irreducible k-points): 14 s on 4 vCPUs (AMD EPYC).", "Together these used 2.8 vCPU-hours."]}}